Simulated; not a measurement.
{"material": "amorphous SiO₂/largely crystalline HfO₂ with an oxide layer of 50% B and 50% Sc", "family": "dipole layers between amorphous silica and largely crystalline hafnia", "design": {"dopant": "B", "codopant": "Sc", "share": 50}, "added_cations_1e14_per_cm2": {"B": 3.63, "Sc": 3.63}, "method": "Learned potentials made this structure. NEP89 quenched the two films, and PET-MAD relaxed them, and then, with every mass set to 25 u, melted the middle of the stack at 5000 K, held it at 3200 K for 4.5 ps, cooled it to 1400 K in 9 ps and then to 100 K, and relaxed it. r²SCAN at 500 eV (PAW, Γ point, dipole correction) then relaxed it for up to 12 steps, towards 0.12 eV/Å. Atoms tagged 0 stayed where the potentials put them, and those tagged 2 moved as one body. The undoped stacks' and crystalline oxides' values were calculated beforehand in the DFT code, with the same PAW files. A threshold shift is the vacuum step of a blank, which is the same stack with a layer of HfO₂, less this stack's.", "check_against_measurements": "This method missed its check: for six elements, differences between mean shifts were 0.32 V off, where 0.25 was allowed and predicting no change gives 0.44. That supports a large change's direction, and not its size. The other quantities are unchecked. No measured shift was compared for B. Measured with Sc alone, in other stacks: −0.05 V for a whole film of its oxide, with fixed charge taken out (Adachi et al., ECS Transactions 11(4), 157, 2007).", "limits": "There is no silicon channel, gate metal or fixed charge, and the layer was put at the interface by hand. The potentials have no explicit long-range electrostatics. PET-MAD's energies favour large dipoles more than r²SCAN's do, so it probably exaggerates differences between layers. The slab's free faces can set its gap. The melt's height is fixed by an assumed volume for each oxide, which the added thickness mostly repeats.", "note": "This is one small glass. Its step scatters from glass to glass by 0.6 to 1.2 V, depending on the layer, so only the mean of many is a prediction. A state's shares are as the DFT code divides it among the atoms, and another division would give other shares.", "zero_of_the_shifts": "The blank only adds HfO₂ to HfO₂, which should shift nothing, yet its vacuum step lies 0.26 ± 0.05 V from that of the stack with no layer, for an unknown cause. So the zero of these shifts is unsure by about that much, and those from the blank were mostly more negative than the measured ones. This layer's mean shift is negative from the blank and positive from the stack with no layer, so the calculation doesn't show which way it moves a threshold.", "threshold_shift_of_all_cells_V": {"mean": -0.208, "standard_error": 0.075, "cells": 126, "mean_from_the_stack_with_no_layer": 0.061}, "r2SCAN": {"vacuum_step_hafnia_less_silica_eV": -1.38, "slab_gap_eV": 3.039, "highest_filled_state_shares": {"O": 0.92, "Si": 0.07, "Hf": 0.0, "Sc": 0.0, "B": 0.0}, "lowest_empty_state_shares": {"O": 0.39, "Si": 0.0, "Hf": 0.6, "Sc": 0.01, "B": 0.0}, "threshold_shift_V": -0.264, "largest_force_left_eV_per_angstrom": 0.074, "dopants": {"B": {"effective_coordination_number": 2.96, "oxygen_bond_angstrom": 1.376, "share_of_its_oxygens_on_Si": 0.42, "share_of_its_oxygens_on_Hf": 0.42}, "Sc": {"effective_coordination_number": 4.78, "oxygen_bond_angstrom": 2.061, "share_of_its_oxygens_on_Si": 0.26, "share_of_its_oxygens_on_Hf": 0.63}}, "Si_O_Si_bridges": 41, "oxygens_on_one_Si": 13, "O_O_bonds": 0}, "structure_from_the_learned_potentials": {"cell_angstrom": [10.5, 10.5, 28.0], "elements": "O Si Si O O Si Si O O Si O O Si O O O O O Si O O O O O O O O O Si O O Si O O O Si Si O O O Si O O O Si O O Si O O Si Si Si O Si O O O O Si O O Si Si Si O Si Si O O O O O O Hf O Hf Hf O O O O Hf Hf O Hf O O O O O O Hf Hf O O Hf Hf O O Hf O O Hf Hf O O O O Hf Hf O O Hf O O Hf O O O O O Hf O O Hf O Hf O Hf O O O O Hf O O O Hf O O O O Hf Sc O B O B B O O O Sc O O O Sc B O O Sc O O", "tags": "01110100000101101000111101010101000000001111011110100011100101011101100111221122212122111222121122112212222111121121112212121211122222121122112111111111111111111111", "positions_angstrom": [[0.079, 10.281, 7.384], [0.134, 10.276, 10.945], [6.82, 7.994, 14.494], [0.727, 3.484, 9.508], [1.404, 2.57, 7.18], [7.089, 3.605, 8.732], [5.028, 10.358, 6.748], [2.867, 2.865, 5.07], [10.083, 4.404, 7.403], [9.795, 4.608, 5.792], [2.537, 8.238, 8.152], [8.581, 3.286, 9.27], [1.362, 2.436, 5.558], [9.114, 7.052, 11.245], [6.309, 9.807, 10.683], [9.0, 10.304, 5.224], [7.042, 7.516, 12.954], [5.268, 10.115, 8.327], [1.043, 3.939, 7.98], [8.203, 4.44, 5.441], [8.155, 9.456, 8.909], [6.874, 5.2, 8.578], [3.712, 2.665, 17.05], [1.013, 6.927, 10.019], [4.459, 1.349, 6.444], [4.745, 3.543, 12.116], [0.972, 0.906, 5.168], [6.125, 7.726, 9.01], [0.024, 10.211, 5.746], [0.968, 7.887, 12.454], [4.045, 9.175, 6.215], [9.864, 2.757, 10.046], [6.815, 3.069, 7.224], [0.403, 8.743, 5.225], [2.076, 5.134, 7.585], [9.358, 0.05, 8.436], [3.682, 5.298, 7.807], [0.218, 3.483, 5.031], [10.279, 6.094, 5.342], [7.656, 1.917, 5.105], [5.934, 6.185, 9.467], [1.56, 0.375, 11.294], [5.28, 5.307, 17.736], [3.194, 1.909, 13.575], [0.621, 7.326, 5.965], [4.388, 5.576, 9.287], [6.996, 2.216, 12.431], [6.516, 9.306, 9.175], [0.282, 9.303, 9.548], [2.228, 7.192, 5.754], [0.226, 6.849, 11.44], [4.264, 2.882, 5.916], [7.805, 0.562, 5.97], [8.265, 0.832, 7.515], [4.243, 3.113, 13.614], [6.149, 2.956, 9.893], [7.285, 9.516, 14.644], [6.435, 10.212, 5.966], [4.238, 3.925, 7.173], [9.764, 4.344, 12.62], [4.31, 6.599, 7.053], [0.399, 5.352, 12.057], [3.308, 7.849, 6.763], [5.744, 2.478, 11.388], [1.04, 8.02, 8.81], [9.912, 1.09, 9.698], [7.058, 3.302, 5.653], [7.745, 6.501, 11.961], [6.57, 6.02, 10.958], [5.545, 3.432, 5.036], [0.199, 7.421, 7.55], [4.867, 1.105, 11.295], [9.516, 7.228, 19.347], [3.975, 4.363, 14.626], [4.174, 3.74, 21.443], [0.292, 3.743, 22.917], [8.55, 8.928, 18.614], [1.804, 5.328, 15.737], [5.59, 5.495, 20.96], [3.06, 5.49, 21.155], [2.734, 0.239, 22.965], [6.876, 7.664, 18.917], [6.838, 1.99, 22.543], [10.432, 5.573, 18.501], [8.311, 5.491, 21.155], [6.839, 8.989, 22.543], [1.381, 1.851, 17.162], [7.812, 7.014, 15.341], [6.866, 3.598, 19.261], [7.983, 7.239, 22.967], [5.543, 3.743, 22.915], [5.587, 1.993, 20.958], [3.326, 5.624, 18.562], [1.589, 8.988, 22.545], [9.747, 3.049, 11.637], [9.772, 3.577, 19.236], [1.589, 5.489, 22.546], [4.175, 7.241, 21.444], [1.508, 0.051, 19.052], [2.379, 9.085, 14.011], [1.588, 1.99, 22.543], [0.293, 0.243, 22.916], [4.495, 0.312, 19.292], [9.426, 3.74, 21.443], [9.425, 7.242, 21.443], [0.292, 7.245, 22.919], [0.338, 1.994, 20.96], [1.705, 4.65, 17.835], [9.813, 3.879, 16.671], [8.845, 5.404, 15.573], [6.685, 5.676, 19.053], [3.061, 8.989, 21.155], [8.354, 5.421, 17.891], [10.482, 2.326, 15.537], [7.984, 0.239, 22.966], [9.327, 0.188, 19.386], [8.47, 10.499, 15.828], [9.247, 1.565, 17.223], [2.733, 7.237, 22.968], [3.06, 1.992, 21.154], [4.109, 7.394, 19.372], [8.31, 8.991, 21.155], [0.214, 1.526, 18.839], [2.735, 3.74, 22.969], [0.095, 6.21, 16.412], [9.424, 0.241, 21.442], [6.273, 2.268, 17.225], [5.124, 2.214, 18.818], [9.401, 9.089, 16.915], [4.174, 0.241, 21.442], [5.542, 0.245, 22.916], [0.34, 5.495, 20.961], [8.311, 1.992, 21.153], [5.542, 7.244, 22.919], [2.365, 8.809, 19.013], [0.339, 8.994, 20.959], [3.547, 8.999, 17.391], [7.306, 4.219, 15.939], [6.839, 5.489, 22.545], [5.589, 8.994, 20.96], [7.009, 9.973, 17.72], [4.373, 9.486, 12.069], [7.985, 3.739, 22.968], [8.079, 3.239, 17.661], [5.337, 3.834, 16.076], [5.668, 2.543, 14.37], [1.737, 7.949, 13.588], [7.932, 1.807, 14.663], [2.421, 2.604, 16.657], [6.934, 2.148, 13.829], [1.981, 6.84, 14.38], [8.344, 5.181, 12.82], [10.211, 0.51, 14.996], [2.906, 0.168, 12.686], [3.228, 6.316, 16.625], [9.484, 9.965, 11.893], [10.089, 4.03, 14.188], [3.513, 8.074, 15.566], [5.2, 10.238, 11.355], [1.877, 3.267, 15.522], [5.295, 7.841, 15.0], [5.441, 9.106, 18.553], [4.002, 3.797, 19.399], [1.6, 6.988, 18.831]]}, "structure_after_r2SCAN": {"cell_angstrom": [10.5, 10.5, 28.0], "elements": "O Si Si O O Si Si O O Si O O Si O O O O O Si O O O O O O O O O Si O O Si O O O Si Si O O O Si O O O Si O O Si O O Si Si Si O Si O O O O Si O O Si Si Si O Si Si O O O O O O Hf O Hf Hf O O O O Hf Hf O Hf O O O O O O Hf Hf O O Hf Hf O O Hf O O Hf Hf O O O O Hf Hf O O Hf O O Hf O O O O O Hf O O Hf O Hf O Hf O O O O Hf O O O Hf O O O O Hf Sc O B O B B O O O Sc O O O Sc B O O Sc O O", "tags": "01110100000101101000111101010101000000001111011110100011100101011101100111221122212122111222121122112212222111121121112212121211122222121122112111111111111111111111", "positions_angstrom": [[0.079, 10.281, 7.384], [0.074, 10.248, 10.948], [6.668, 7.984, 14.385], [0.716, 3.475, 9.504], [1.404, 2.57, 7.18], [7.071, 3.604, 8.722], [5.028, 10.358, 6.748], [2.867, 2.865, 5.07], [10.083, 4.404, 7.403], [9.795, 4.608, 5.792], [2.537, 8.238, 8.152], [8.566, 3.306, 9.253], [1.362, 2.436, 5.558], [9.037, 7.019, 11.132], [6.346, 9.782, 10.659], [9.0, 10.304, 5.224], [6.966, 7.543, 12.846], [5.268, 10.115, 8.327], [1.043, 3.939, 7.98], [8.203, 4.44, 5.441], [8.16, 9.432, 8.867], [6.839, 5.194, 8.549], [3.514, 2.567, 16.888], [0.998, 6.894, 9.964], [4.459, 1.349, 6.444], [4.664, 3.463, 12.006], [0.972, 0.906, 5.168], [6.121, 7.71, 8.996], [0.024, 10.211, 5.746], [0.834, 7.898, 12.353], [4.045, 9.175, 6.215], [9.843, 2.748, 10.013], [6.815, 3.069, 7.224], [0.403, 8.743, 5.225], [2.076, 5.134, 7.585], [9.358, 0.05, 8.436], [3.682, 5.298, 7.807], [0.218, 3.483, 5.031], [10.279, 6.094, 5.342], [7.656, 1.917, 5.105], [5.905, 6.172, 9.445], [1.5, 0.343, 11.293], [5.087, 5.208, 17.604], [3.143, 1.796, 13.49], [0.621, 7.326, 5.965], [4.361, 5.571, 9.289], [6.971, 2.231, 12.369], [6.529, 9.287, 9.15], [0.262, 9.287, 9.544], [2.228, 7.192, 5.754], [0.147, 6.835, 11.34], [4.264, 2.882, 5.916], [7.805, 0.562, 5.97], [8.265, 0.832, 7.515], [4.158, 3.02, 13.496], [6.12, 2.905, 9.839], [7.066, 9.527, 14.54], [6.435, 10.212, 5.966], [4.238, 3.925, 7.173], [9.712, 4.347, 12.545], [4.31, 6.599, 7.053], [0.325, 5.341, 11.945], [3.308, 7.849, 6.763], [5.709, 2.417, 11.324], [1.038, 8.023, 8.798], [9.891, 1.092, 9.678], [7.058, 3.302, 5.653], [7.687, 6.505, 11.901], [6.525, 5.951, 10.932], [5.545, 3.432, 5.036], [0.199, 7.421, 7.55], [4.864, 1.023, 11.28], [9.291, 7.119, 19.178], [3.828, 4.274, 14.472], [3.955, 3.637, 21.266], [0.073, 3.64, 22.74], [8.329, 8.829, 18.485], [1.584, 5.22, 15.564], [5.37, 5.392, 20.783], [2.841, 5.386, 20.978], [2.515, 0.135, 22.789], [6.651, 7.56, 18.772], [6.618, 1.886, 22.366], [10.225, 5.467, 18.322], [8.092, 5.387, 20.978], [6.619, 8.885, 22.366], [1.176, 1.767, 17.004], [7.663, 7.018, 15.238], [6.665, 3.5, 19.097], [7.764, 7.135, 22.79], [5.324, 3.64, 22.738], [5.368, 1.89, 20.781], [3.116, 5.514, 18.393], [1.37, 8.884, 22.368], [9.688, 3.032, 11.602], [9.553, 3.478, 19.066], [1.369, 5.386, 22.369], [3.956, 7.137, 21.267], [1.306, -0.048, 18.913], [2.306, 9.003, 13.893], [1.369, 1.886, 22.366], [0.074, 0.139, 22.74], [4.283, 0.211, 19.121], [9.206, 3.637, 21.266], [9.206, 7.138, 21.266], [0.073, 7.141, 22.742], [0.119, 1.89, 20.783], [1.498, 4.539, 17.665], [9.592, 3.8, 16.502], [8.642, 5.36, 15.41], [6.509, 5.574, 18.91], [2.842, 8.886, 20.978], [8.149, 5.334, 17.727], [10.267, 2.24, 15.37], [7.765, 0.135, 22.789], [9.124, 0.092, 19.22], [8.355, 10.397, 15.718], [9.05, 1.472, 17.07], [2.514, 7.133, 22.791], [2.841, 1.888, 20.977], [3.884, 7.296, 19.199], [8.091, 8.887, 20.978], [0.02, 1.424, 18.675], [2.515, 3.636, 22.792], [-0.102, 6.124, 16.257], [9.205, 0.137, 21.265], [6.073, 2.193, 17.053], [4.913, 2.109, 18.64], [9.234, 8.997, 16.808], [3.954, 0.137, 21.265], [5.323, 0.141, 22.739], [0.12, 5.391, 20.784], [8.091, 1.888, 20.976], [5.323, 7.14, 22.742], [2.148, 8.701, 18.846], [0.12, 8.89, 20.782], [3.352, 8.885, 17.232], [7.09, 4.2, 15.777], [6.62, 5.386, 22.368], [5.37, 8.89, 20.783], [6.811, 9.876, 17.593], [4.341, 9.357, 11.92], [7.765, 3.636, 22.791], [7.874, 3.15, 17.483], [5.145, 3.795, 15.962], [5.586, 2.482, 14.267], [1.617, 7.896, 13.474], [7.897, 1.854, 14.603], [2.225, 2.503, 16.489], [6.88, 2.158, 13.763], [1.806, 6.76, 14.235], [8.307, 5.216, 12.81], [10.087, 0.392, 14.878], [2.911, 0.066, 12.591], [3.034, 6.181, 16.455], [9.376, 9.972, 11.837], [10.06, 4.039, 14.093], [3.353, 7.951, 15.435], [5.198, 10.152, 11.293], [1.691, 3.162, 15.356], [5.144, 7.759, 14.854], [5.223, 8.998, 18.396], [3.784, 3.682, 19.226], [1.384, 6.879, 18.659]]}, "run_times": ["melt and quench of 2 cells with the learned potential PET-MAD, 64 runs (164 atoms): 2,344 to 6,112 s each on 4 vCPUs (AMD EPYC, Intel Xeon).", "r²SCAN relaxation, 128 runs (164 atoms): 100 to 1,274 s each on 16 vCPUs (AMD EPYC, Intel Xeon).", "HSE06 single point, 4 runs (164 atoms): 484 to 896 s each on 16 vCPUs (AMD EPYC, Intel Xeon)."]}